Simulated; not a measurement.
{"formula": "Ti4VS8", "space_group": "R-3m", "property": "magnetic ground state among collinear orders", "method": {"name": "r²SCAN", "program": "dft", "known_error": "On metals of V to Ni other than oxides and halides in our tests, it told rightly whether a magnet has a net moment or is an antiferromagnet in 82 of 96, made strong magnets' net moments 14% too large on average, and gave moments to 13 of 22 that have no magnetic order. Its competing phases and elements may have used one too. Put on one zero, their energies agreed within 0.13 meV per atom in nine of ten, but about one magnetic run in fifty ended in another state."}, "notes": ["The moments are spins alone, and a site's is that within a sphere whose radius is about 0.4 of its atom's shortest bond.", "A label such as Ti1 counts that element's sites, in the structure's order.", "Moments that are too large can reverse the polarisation's sign, as they do in iron.", "In our tests r²SCAN made most magnetic metals' net moments too large, a few by over half. A weak moment can be several times too large, and even a large one may not be real.", "Without a U, r²SCAN can turn an insulating sulfide or selenide with moments into a metal, as r²SCAN did GaV₄S₈ in our tests, though most such metals had no gap in HSE06 either."], "caution": "Some of these results are doubtful; see the notes after them.", "structure": {"cell": {"a": 6.876, "c": 17.48}, "sites": [["Ti", "3a", 0, 0, 0], ["Ti", "9e", 0.5, 0, 0], ["V", "3b", 0, 0, 0.5], ["S", "6c", 0, 0, 0.2542], ["S", "18h", 0.1664, 0.8336, 0.0823]], "relaxed_in": "r²SCAN", "starting_structure": "a calculated one from the Alexandria database"}, "values": {"magnetic_order": "ferrimagnetic", "kind_of_order_is_decided_in_this_method": true, "net_moment_μB_per_formula_unit": 1.01, "magnetisation_T": 0.049, "site_moments_μB": {"Ti1": -0.56, "Ti2": -0.22, "V": 2.1}, "spin_polarisation_at_fermi_level_percent": -89, "list_of_orders": [{"order": "parallel spins on V with Ti1 opposed", "energy_meV_per_magnetic_atom": 0}, {"order": "spins opposed in 1/3 of the V–V pairs at 6.88 Å and 1/6 at 7.05 Å (0.2 to 0.6 μB on only 3/4 of the Ti)", "energy_meV_per_magnetic_atom": 28}, {"order": "spins opposed in 2/3 of the V–V pairs at 6.88 Å and 1/3 at 7.05 Å (0.2 μB on only half of the Ti)", "energy_meV_per_magnetic_atom": 60}, {"order": "spins opposed in 2/3 of the V–V pairs at 6.88 Å and 2/3 at 7.05 Å (0.2 to 0.5 μB on only 3/4 of the Ti)", "energy_meV_per_magnetic_atom": 63}]}, "ground_state": {"method": "r²SCAN", "program": "dft", "energy_above_hull_meV_per_atom": 38}, "notes_on_the_results": {"notes": ["By their coarse meshes of k-points, the list's energies can be several meV off.", "The polarisation is averaged over about 0.1 eV, and is negative since it favours the minority spin.", "The crystal lies 38 meV per atom above another structure of this formula, one built by analogy with a form of FeTi₄S₈, in space group C2/m.", "Spins are opposed in all of the Ti1–V pairs at 4.92 Å and in none of the Ti1–Ti1 pairs at 6.88 Å. The pairs that S bridges at over 140° are Ti–S–V at 4.92 Å (179°), all opposed.", "This is the lowest state found from nine collinear starts. The list's distances and energies, per magnetic atom, are from rougher runs with fewer k-points, on the structure relaxed from parallel spins. With the two compared states relaxed and with the full k-points, the best other state whose large spins aren't parallel lies 14.8 meV per magnetic atom higher. The best other state turns over less often than the simplest orders do, as with two layers up and two down, or unevenly, as with one spin in four. Against parallel spins, the lowest of the simplest lies at +57 meV per magnetic atom with the full k-points. The list leaves out further states, from +81 up. The atoms that count as magnetic here are 1/4 of the Ti and all of the V.", "The best other state, which lay at +28 meV per magnetic atom in the rougher runs, has relaxed into a structure that differs from the ground state's by shifts of up to 0.14 Å. A start with parallel spins that is relaxed from there reaches no clearly lower form.", "The majority spin has a gap of 0.28 eV, with the Fermi level within 0.05 eV of its upper edge."]}}